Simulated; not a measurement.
{"formula": "LiNbO3", "space_group": "Pbcm", "property": "Bader charges", "method": {"name": "r²SCAN, with Bader's analysis of the density", "program": "our DFT code", "known_error": "In our tests on over 100 crystals, our DFT code's and VASP's mean charges of an element differed by 0.01 e in the median, and by about 0.3 e at most, in perchlorates, where our DFT code's match a calculation with all the electrons."}, "notes": ["A Bader charge is not an oxidation state: in a salt it's usually smaller, and in an alloy it also counts how the atoms share the space.", "Our own script averages the atoms' charges, and gives any maximum of the density on a bond between two like atoms of a non-metal or metalloid to those atoms.", "The remaining notes are on the crystal's structure and ground state.", "In a wide-gap oxide of Ti, V, Nb, Ta, Mo or W, the gap in r²SCAN is typically 0 to 15% below the measured edge of absorption, by our tests."], "values": {"mean_charges_e": {"Li": 0.91, "Nb": 2.89, "O": -1.27}, "mean_basin_volumes_Å3": {"Li": 3.3, "Nb": 9.0, "O": 13.6}}, "structure": {"cell": {"a": 5.206, "b": 5.458, "c": 14.953}, "sites": [["Li", "4c", 0.2395, 0.25, 0], ["Li", "4d", 0.2452, 0.2324, 0.25], ["Nb", "8e", 0.2582, 0.7464, 0.1252], ["O", "4c", 0.8685, 0.25, 0], ["O", "4d", 0.3676, 0.8177, 0.25], ["O", "8e", 0.0651, 0.0317, 0.6556], ["O", "8e", 0.4321, 0.0877, 0.0949]], "relaxed_in": "r²SCAN", "starting_structure": "a calculated one from the Materials Project"}, "ground_state": {"method": "r²SCAN", "program": "our DFT code", "energy_above_hull_meV_per_atom": 29, "magnetic_order": "none"}, "notes_on_the_results": {"notes": ["The remaining notes are on the crystal's structure and ground state.", "The crystal lies 29 meV per atom above another structure of this formula, a measured one (COD 2101175) in space group R3c."]}, "run_times": {"this_property": ["Our DFT code, r²SCAN single point with Bader charges (40 atoms, 100 k-points): 15 s on 16 vCPUs (AMD EPYC)."]}}